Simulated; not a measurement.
{"formula": "Ce2Ac2O7", "space_group": "Fd-3m", "property": "Bader charges", "method": {"name": "r²SCAN, with Bader's analysis of the density", "program": "our DFT code", "known_error": "In our tests on over 100 crystals, our DFT code's and VASP's mean charges of an element differed by 0.01 e in the median, and by about 0.3 e at most, in perchlorates, where our DFT code's match a calculation with all the electrons."}, "notes": ["Sites are numbered by element in the order of the structure's list, and are given only where an element's atoms differ by 0.05 e or more.", "A Bader charge is not an oxidation state: in a salt it's usually smaller, and in an alloy it also counts how the atoms share the space.", "Our own script averages the atoms' charges, and gives any maximum of the density on a bond between two like atoms of a non-metal or metalloid to those atoms.", "The values leave out spin–orbit coupling.", "The remaining notes are on the crystal's structure and ground state.", "The gap in r²SCAN is typically 20 to 30% too narrow, by our tests.", "With spin–orbit coupling a gap in r²SCAN is usually too narrow, so it needn't be nearer the real one than the gap without."], "structure": {"origin_choice": 2, "cell": {"a": 11.395}, "sites": [["Ce", "16c", 0, 0, 0], ["Ac", "16d", 0.5, 0.5, 0.5], ["O", "8b", 0.375, 0.375, 0.375], ["O", "48f", 0.3393, 0.125, 0.125]], "relaxed_in": "r²SCAN", "starting_structure": "a calculated one from the Alexandria database"}, "values": {"mean_charges_e": {"Ce": 2.34, "Ac": 2.29, "O": -1.32}, "charges_of_unlike_sites_e": {"O1": -1.47, "O2": -1.3}, "mean_basin_volumes_Å3": {"Ce": 16.3, "Ac": 21.8, "O": 15.5}}, "ground_state": {"method": "r²SCAN", "program": "our DFT code", "energy_above_hull_meV_per_atom": 0, "magnetic_order": "none"}, "run_times": {"this_property": ["Our DFT code, r²SCAN single point with Bader charges (22 atoms, 5×5×5 k-mesh): 47 s on 4 vCPUs (Intel Xeon)."]}}